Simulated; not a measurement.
{"material": "amorphous SiO₂/largely crystalline HfO₂ with an oxide layer of 50% Mg and 50% Th", "family": "dipole layers between amorphous silica and largely crystalline hafnia", "design": {"dopant": "Th", "codopant": "Mg", "share": 50}, "added_cations_1e14_per_cm2": {"Mg": 3.63, "Th": 3.63}, "method": "Learned potentials made this structure. NEP89 quenched the two films, and PET-MAD relaxed them, and then, with every mass set to 25 u, melted the middle of the stack at 5000 K, held it at 3200 K for 4.5 ps, cooled it to 1400 K in 9 ps and then to 100 K, and relaxed it. r²SCAN at 500 eV (PAW, Γ point, dipole correction) then relaxed it for up to 12 steps, towards 0.12 eV/Å. Atoms tagged 0 stayed where the potentials put them, and those tagged 2 moved as one body. The undoped stacks' and crystalline oxides' values were calculated beforehand in the DFT code, with the same PAW files. A threshold shift is the vacuum step of a blank, which is the same stack with a layer of HfO₂, less this stack's.", "check_against_measurements": "This method missed its check: for six elements, differences between mean shifts were 0.32 V off, where 0.25 was allowed and predicting no change gives 0.44. That supports a large change's direction, and not its size. The other quantities are unchecked. No measured shift was compared for Th.", "limits": "There is no silicon channel, gate metal or fixed charge, and the layer was put at the interface by hand. The potentials have no explicit long-range electrostatics. PET-MAD's energies favour large dipoles more than r²SCAN's do, so it probably exaggerates differences between layers. The slab's free faces can set its gap. The melt's height is fixed by an assumed volume for each oxide, which the added thickness mostly repeats.", "note": "This is one small glass. Its step scatters from glass to glass by 0.6 to 1.2 V, depending on the layer, so only the mean of many is a prediction. A state's shares are as the DFT code divides it among the atoms, and another division would give other shares.", "zero_of_the_shifts": "The blank only adds HfO₂ to HfO₂, which should shift nothing, yet its vacuum step lies 0.26 ± 0.05 V from that of the stack with no layer, for an unknown cause. So the zero of these shifts is unsure by about that much, and those from the blank were mostly more negative than the measured ones.", "threshold_shift_of_all_cells_V": {"mean": -0.279, "standard_error": 0.066, "cells": 128, "mean_from_the_stack_with_no_layer": -0.014}, "r2SCAN": {"vacuum_step_hafnia_less_silica_eV": -1.31, "slab_gap_eV": 3.414, "highest_filled_state_shares": {"O": 0.95, "Si": 0.02, "Hf": 0.0, "Th": 0.02, "Mg": 0.01}, "lowest_empty_state_shares": {"O": 0.38, "Si": 0.0, "Hf": 0.25, "Th": 0.37, "Mg": 0.0}, "threshold_shift_V": -0.313, "largest_force_left_eV_per_angstrom": 0.116, "dopants": {"Mg": {"effective_coordination_number": 4.57, "oxygen_bond_angstrom": 2.073, "share_of_its_oxygens_on_Si": 0.31, "share_of_its_oxygens_on_Hf": 0.75}, "Th": {"effective_coordination_number": 4.72, "oxygen_bond_angstrom": 2.281, "share_of_its_oxygens_on_Si": 0.47, "share_of_its_oxygens_on_Hf": 0.58}}, "Si_O_Si_bridges": 41, "oxygens_on_one_Si": 14, "O_O_bonds": 0}, "structure_from_the_learned_potentials": {"cell_angstrom": [10.5, 10.5, 29.0], "elements": "O Si O Si O O O Si Si Si Si O O O O O O O Si O O O O O O O O Si Si O O O Si Si Si Si O O O O O Si O Si Si O O Si O O O Si Si Si O O Si O O O O O O O O O O Si Si O O Si O O O O Hf O Hf O Hf O O O O O O O Hf O O O O Hf O Hf Hf Hf Hf Hf O O O O O O O O Hf Hf O O O O O O O O Hf Hf O O Hf O Hf O O Hf O Hf O Hf O O Hf O Hf O Hf Hf O Hf O O O O O Th O O O O Th Mg Mg O O Th Mg O Th O Mg O", "tags": "11100011011101111000110011011101001011001111000111100000000100000100000112211211111112122112122122112222121111211122211212222222211211212212112211111111111111111111", "positions_angstrom": [[9.133, 7.82, 12.226], [5.854, 4.273, 10.21], [6.247, 2.884, 9.493], [8.991, 2.382, 6.553], [5.299, 9.043, 7.452], [9.316, 6.219, 5.467], [3.3, 2.101, 10.697], [8.683, 0.973, 11.988], [4.609, 7.704, 8.035], [2.679, 5.714, 14.625], [9.722, 3.609, 13.113], [4.008, 9.053, 12.072], [9.418, 9.768, 7.814], [10.164, 0.427, 11.79], [7.085, 5.4, 10.031], [4.812, 6.484, 11.97], [4.467, 4.962, 9.714], [3.86, 3.095, 8.34], [1.38, 1.75, 6.912], [6.755, 5.609, 5.459], [1.525, 2.045, 16.966], [4.507, 7.787, 9.637], [10.026, 8.776, 5.466], [5.055, 3.831, 6.2], [8.691, 2.337, 12.815], [8.063, 1.251, 10.52], [8.08, 2.36, 7.907], [4.852, 7.923, 11.239], [0.537, 5.023, 10.717], [0.851, 6.445, 11.464], [10.437, 7.407, 7.665], [0.083, 3.12, 14.412], [5.292, 5.45, 6.133], [2.692, 6.386, 6.484], [2.747, 1.029, 9.627], [8.342, 5.941, 9.093], [6.402, 8.371, 11.504], [9.7, 5.409, 9.831], [0.071, 2.704, 6.825], [8.96, 0.892, 5.848], [1.853, 4.507, 9.898], [1.203, 10.483, 11.906], [0.193, 3.857, 11.792], [0.135, 7.881, 11.541], [9.948, 10.167, 6.316], [8.339, 5.241, 7.652], [8.464, 3.611, 5.634], [7.297, 1.695, 9.162], [7.925, 10.24, 12.864], [1.122, 8.894, 12.383], [5.795, 3.991, 11.8], [4.161, 2.634, 6.818], [5.199, 0.071, 7.967], [8.218, 5.172, 6.033], [0.951, 0.298, 6.314], [2.693, 2.35, 6.146], [10.4, 7.28, 6.034], [2.547, 5.174, 7.577], [3.906, 0.121, 8.945], [10.381, 8.522, 10.063], [8.208, 7.57, 8.934], [5.4, 6.366, 7.5], [3.919, 6.022, 5.45], [6.625, 0.3, 8.675], [1.715, 1.569, 8.475], [1.851, 10.481, 10.46], [4.995, 1.237, 6.841], [9.597, 8.398, 8.664], [3.162, 4.442, 8.905], [3.12, 7.67, 7.378], [1.366, 6.71, 5.632], [8.454, 8.731, 13.422], [7.169, 2.748, 15.823], [1.79, 9.85, 23.546], [1.792, 6.352, 23.55], [5.083, 4.221, 17.283], [1.728, 4.724, 19.44], [1.789, 2.849, 23.546], [4.291, 7.871, 19.223], [5.626, 6.452, 19.887], [0.418, 8.227, 19.09], [0.514, 6.332, 19.915], [4.441, 8.344, 17.268], [0.89, 4.802, 17.697], [9.974, 7.596, 17.336], [4.196, 4.602, 21.537], [8.931, 4.694, 16.239], [9.445, 4.608, 21.536], [2.941, 8.101, 23.122], [4.647, 1.46, 17.38], [1.11, 6.198, 14.803], [9.449, 8.1, 21.537], [3.588, 7.102, 14.696], [2.938, 1.1, 23.119], [6.716, 1.103, 21.733], [5.475, 7.584, 15.563], [0.355, 9.85, 22.017], [5.606, 6.352, 22.021], [6.885, 4.828, 16.408], [9.391, 9.606, 16.29], [9.442, 1.106, 21.534], [1.47, 4.602, 21.732], [9.482, 9.854, 23.485], [9.48, 2.854, 23.486], [3.366, 2.211, 15.022], [9.483, 6.352, 23.492], [2.222, 9.989, 15.349], [0.474, 9.896, 17.567], [10.469, 5.876, 16.374], [5.058, 4.603, 19.226], [6.72, 4.603, 21.731], [0.417, 2.95, 19.872], [9.258, 1.904, 18.095], [7.272, 4.483, 18.586], [4.192, 1.101, 21.536], [7.043, 6.351, 23.55], [4.233, 9.853, 23.494], [5.999, 5.597, 14.702], [1.407, 1.257, 15.016], [8.187, 1.102, 23.118], [9.973, 0.827, 15.488], [4.233, 6.349, 23.49], [8.192, 8.101, 23.121], [1.475, 8.101, 21.73], [2.938, 4.599, 23.12], [7.039, 2.854, 23.548], [6.723, 8.1, 21.732], [5.602, 2.853, 22.02], [7.041, 9.85, 23.547], [4.359, 1.113, 19.354], [0.166, 10.007, 19.959], [5.603, 9.851, 22.021], [5.753, 2.729, 19.91], [2.59, 0.469, 18.867], [0.353, 2.852, 22.017], [7.201, 7.929, 14.066], [8.19, 4.602, 23.12], [1.467, 1.101, 21.73], [0.693, 1.135, 18.695], [0.355, 6.353, 22.021], [3.251, 3.268, 19.007], [3.32, 3.15, 16.831], [4.198, 8.107, 21.539], [4.229, 2.851, 23.489], [8.751, 4.888, 13.256], [2.957, 4.718, 13.38], [9.601, 8.787, 14.535], [8.373, 3.075, 19.645], [3.349, 5.871, 19.141], [2.949, 4.842, 15.964], [5.11, 9.415, 14.668], [6.7, 6.757, 16.87], [6.885, 6.037, 12.63], [9.182, 2.632, 15.954], [3.164, 8.927, 13.892], [7.514, 10.07, 16.402], [5.422, 1.29, 13.278], [3.878, 2.809, 12.71], [2.629, 9.509, 17.207], [5.114, 9.796, 19.765], [5.93, 0.934, 15.543], [2.312, 8.273, 18.787], [5.746, 9.886, 12.712], [1.945, 0.92, 13.001]]}, "structure_after_r2SCAN": {"cell_angstrom": [10.5, 10.5, 29.0], "elements": "O Si O Si O O O Si Si Si Si O O O O O O O Si O O O O O O O O Si Si O O O Si Si Si Si O O O O O Si O Si Si O O Si O O O Si Si Si O O Si O O O O O O O O O O Si Si O O Si O O O O Hf O Hf O Hf O O O O O O O Hf O O O O Hf O Hf Hf Hf Hf Hf O O O O O O O O Hf Hf O O O O O O O O Hf Hf O O Hf O Hf O O Hf O Hf O Hf O O Hf O Hf O Hf Hf O Hf O O O O O Th O O O O Th Mg Mg O O Th Mg O Th O Mg O", "tags": "11100011011101111000110011011101001011001111000111100000000100000100000112211211111112122112122122112222121111211122211212222222211211212212112211111111111111111111", "positions_angstrom": [[9.141, 7.923, 12.225], [5.86, 4.292, 10.198], [6.235, 2.897, 9.487], [8.991, 2.382, 6.553], [5.299, 9.043, 7.452], [9.316, 6.219, 5.467], [3.311, 2.144, 10.658], [8.7, 1.063, 11.972], [4.609, 7.704, 8.035], [2.705, 5.909, 14.55], [9.731, 3.713, 13.071], [3.997, 9.176, 12.037], [9.418, 9.768, 7.814], [10.169, 0.507, 11.744], [7.079, 5.413, 10.004], [4.821, 6.608, 11.961], [4.464, 4.968, 9.715], [3.86, 3.095, 8.34], [1.38, 1.75, 6.912], [6.755, 5.609, 5.459], [1.572, 2.318, 16.887], [4.488, 7.815, 9.629], [10.026, 8.776, 5.466], [5.055, 3.831, 6.2], [8.718, 2.421, 12.806], [8.055, 1.314, 10.517], [8.08, 2.36, 7.907], [4.842, 8.039, 11.215], [0.548, 5.086, 10.708], [0.84, 6.506, 11.465], [10.437, 7.407, 7.665], [0.124, 3.285, 14.362], [5.292, 5.45, 6.133], [2.692, 6.386, 6.484], [2.757, 1.046, 9.62], [8.342, 5.941, 9.093], [6.386, 8.515, 11.446], [9.706, 5.441, 9.825], [0.071, 2.704, 6.825], [8.96, 0.892, 5.848], [1.86, 4.559, 9.898], [1.202, 10.563, 11.895], [0.2, 3.9, 11.751], [0.144, 7.954, 11.542], [9.948, 10.167, 6.316], [8.339, 5.241, 7.652], [8.464, 3.611, 5.634], [7.286, 1.706, 9.152], [7.939, 10.351, 12.86], [1.111, 8.981, 12.387], [5.808, 4.075, 11.793], [4.161, 2.634, 6.818], [5.199, 0.071, 7.967], [8.218, 5.172, 6.033], [0.951, 0.298, 6.314], [2.693, 2.35, 6.146], [10.4, 7.28, 6.034], [2.547, 5.174, 7.577], [3.906, 0.121, 8.945], [10.389, 8.555, 10.051], [8.208, 7.57, 8.934], [5.4, 6.366, 7.5], [3.919, 6.022, 5.45], [6.625, 0.3, 8.675], [1.715, 1.569, 8.475], [1.863, 10.508, 10.46], [4.995, 1.237, 6.841], [9.597, 8.398, 8.664], [3.162, 4.442, 8.905], [3.12, 7.67, 7.378], [1.366, 6.71, 5.632], [8.47, 8.847, 13.413], [7.222, 2.978, 15.765], [1.875, 10.201, 23.471], [1.876, 6.703, 23.476], [5.131, 4.484, 17.207], [1.788, 5.058, 19.348], [1.874, 3.2, 23.472], [4.365, 8.195, 19.154], [5.699, 6.782, 19.812], [0.477, 8.558, 19.043], [0.601, 6.666, 19.856], [4.498, 8.618, 17.209], [0.932, 5.151, 17.624], [10.04, 7.885, 17.293], [4.28, 4.953, 21.462], [8.994, 4.939, 16.18], [9.53, 4.958, 21.461], [3.026, 8.452, 23.047], [4.745, 1.728, 17.31], [1.149, 6.428, 14.731], [9.534, 8.451, 21.462], [3.629, 7.287, 14.644], [3.023, 1.451, 23.044], [6.801, 1.454, 21.658], [5.509, 7.785, 15.504], [0.44, 10.201, 21.942], [5.691, 6.702, 21.946], [6.943, 5.042, 16.347], [9.435, 9.824, 16.258], [9.527, 1.457, 21.459], [1.555, 4.953, 21.657], [9.566, 10.205, 23.41], [9.564, 3.205, 23.412], [3.422, 2.417, 14.948], [9.568, 6.703, 23.418], [2.262, 10.205, 15.324], [0.524, 10.195, 17.531], [10.484, 6.179, 16.292], [5.113, 4.928, 19.134], [6.805, 4.954, 21.656], [0.503, 3.278, 19.796], [9.338, 2.224, 18.018], [7.31, 4.787, 18.518], [4.276, 1.452, 21.462], [7.127, 6.702, 23.475], [4.317, 10.204, 23.42], [6.015, 5.765, 14.666], [1.442, 1.468, 14.971], [8.272, 1.453, 23.044], [10.021, 1.02, 15.428], [4.317, 6.7, 23.415], [8.276, 8.452, 23.046], [1.56, 8.452, 21.656], [3.023, 4.95, 23.046], [7.124, 3.205, 23.473], [6.807, 8.451, 21.658], [5.687, 3.204, 21.946], [7.126, 10.201, 23.472], [4.434, 1.438, 19.283], [0.254, 10.349, 19.904], [5.688, 10.202, 21.947], [5.812, 3.06, 19.84], [2.668, 0.796, 18.8], [0.438, 3.203, 21.943], [7.206, 8.054, 14.025], [8.274, 4.953, 23.045], [1.552, 1.452, 21.655], [0.762, 1.446, 18.631], [0.44, 6.704, 21.946], [3.309, 3.587, 18.924], [3.391, 3.377, 16.755], [4.282, 8.458, 21.465], [4.314, 3.202, 23.414], [8.756, 4.988, 13.181], [2.958, 4.904, 13.311], [9.605, 8.918, 14.537], [8.447, 3.403, 19.57], [3.417, 6.198, 19.055], [2.978, 5.05, 15.894], [5.153, 9.614, 14.604], [6.742, 6.982, 16.807], [6.869, 6.147, 12.597], [9.239, 2.857, 15.93], [3.189, 9.112, 13.88], [7.565, 10.3, 16.347], [5.443, 1.452, 13.207], [3.859, 2.962, 12.653], [2.694, 9.8, 17.182], [5.208, 10.136, 19.697], [5.983, 1.143, 15.439], [2.379, 8.607, 18.776], [5.744, 10.037, 12.635], [1.935, 1.032, 12.967]]}, "run_times": ["melt and quench of 2 cells with the learned potential PET-MAD, 64 runs (164 atoms): 2,047 to 6,307 s each on 4 vCPUs (AMD EPYC, Intel Xeon).", "r²SCAN relaxation, 128 runs (164 atoms): 174 to 1,179 s each on 16 vCPUs (AMD EPYC, Intel Xeon).", "HSE06 single point, 4 runs (164 atoms): 700 to 747 s each on 16 vCPUs (AMD EPYC)."]}